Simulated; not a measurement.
{"formula": "BaTiSi3O9", "space_group": "P-6c2", "property": "surface energy and band edges", "of": {"face": "(1 0 -1 1)", "terminations": ["O, with O at 0.26 Å and Si2O3 at 0.46 Å beneath it as cut", "Ba, with 3 O at 0.12 Å beneath it as cut"]}, "method": {"name": "r²SCAN on a slab", "program": "dft"}, "notes": ["The slab's two sides differ, so its energy and stress are their means, and any pair of numbers is in the order of the terminations.", "The slab is bare and stoichiometric. A learned potential (PET-OMat) chose its cut.", "The remaining notes are on the crystal's structure and ground state.", "In a wide-gap oxide of Ti, V, Nb, Ta, Mo or W, the gap in r²SCAN is typically 0 to 15% below the measured edge of absorption, by our tests."], "caution": "Some of these results are doubtful; see the notes after them.", "values": {"mean_surface_energy_J_per_m2": null, "ionisation_energy_eV": null, "electron_affinity_eV": null}, "structure": {"cell": {"a": 6.653, "c": 9.797}, "sites": [["Ba", "2a", 0, 0, 0], ["Ti", "2c", "1/3", "2/3", 0], ["Si", "6k", 0.448, 0.0443, 0.25], ["O", "6k", 0.4123, 0.2722, 0.25], ["O", "12l", 0.0969, 0.4211, 0.1131]], "relaxed_in": "r²SCAN", "starting_structure": "a measured one from the Crystallography Open Database", "slab": {"atoms": 140, "thickness_A": 24.8, "surface_cell": {"a": 6.65, "b": 11.84, "gamma": 73.7}}}, "ground_state": {"method": "r²SCAN", "program": "dft", "energy_above_hull_meV_per_atom": 0, "magnetic_order": "none"}, "notes_on_the_results": {"notes": ["As cut, the slab has an electric field inside, from a polar cut or from charge that passes between its sides, and it wasn't relaxed. Another termination of this face needn't have one. Such a field tilts a slab's levels, and makes its energy depend on its thickness. So its figures are unreliable, and none is given as a value.", "The cut breaks 5.3 Ba–O (2.77 Å), 4.0 Si–O (1.61 to 1.65 Å) and 2.6 Ti–O (1.95 Å) bonds per nm², besides 6.6 Ba–O (3.44 Å) contacts, for the two new faces together."], "on_the_method": {"known_error": "None applies, since it gives no value."}}, "run_times": {"this_property": ["The learned potential PET-OMat, first guess at the structure, which DFT may not use (28 atoms): 10 s on 4 vCPUs (AMD EPYC).", "The learned potential PET-OMat, screening and relaxations of candidate slabs, 5 runs: from 3.6 min (at most 128 atoms, 1 face) to 13 min (at most 128 atoms, 9 faces) on 16 vCPUs, summing to 37 min.", "r²SCAN single point, 19 runs: from 17 s (56 atoms, 24 k-points) to 16 min (168 atoms, 45 k-points, cell with vacuum) on 16 vCPUs (AMD EPYC), summing to 63 min.", "r²SCAN single point, 5 runs (28 atoms): from 32 s (40 k-points) to 4.9 min (648 k-points) on 4 vCPUs, summing to 8.7 min.", "r²SCAN relaxation in a fixed cell, 4 runs (cell with vacuum): from 84 s (84 atoms, 6 k-points, 7 steps) to 3.8 min (140 atoms, 6 k-points, 8 steps) on 16 vCPUs (AMD EPYC), summing to 11 min.", "r²SCAN single point with band energies, 2 runs (bands at 14 k-points, cell with vacuum): 5.5 min (140 atoms, 10 k-points) and 5.7 min (168 atoms, 15 k-points) on 16 vCPUs (AMD EPYC).", "r²SCAN single point with band energies, 2 runs (28 atoms, bands at 1 k-point): 18 s (48 k-points) and 19 s (18 k-points) on 4 vCPUs (AMD EPYC).", "HSE06 single point with band energies (28 atoms, 18 k-points, bands at 1 k-point): 19 s on 16 vCPUs (AMD EPYC).", "HSE06 single point, 2 runs (6 k-points, cell with vacuum): 40 min (84 atoms) and 52 min (112 atoms) on 32 vCPUs (AMD EPYC).", "Together these used 82 vCPU-hours.", "These runs were for 5 cuts of its faces together."]}}